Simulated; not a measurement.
{"series": "Loss of StBu from MCl2(StBu) as a radical, in the gas", "what_changes": "the central atom, M", "about": "These values are gathered from the members' own records, and the series may have further members that aren't given here. A pair of members is compared in the methods that have both. The methods disagree on it if two put it in opposite orders, each by more than any stated margin, and it's otherwise too close to tell if one is within that margin. Signs are counted likewise. A percentage is null where the mean size is within the margin. Agreement between methods doesn't show that they're right.", "quantities": [{"quantity": "the reaction's enthalpy at 298 K, in kJ/mol", "methods_and_checks": ["Single points, in Gaussian bases, on PBE0-D3(BJ) structures, with shared vibrational and spin–orbit terms. CCSD(T) is in a triple-zeta basis, with MP2's correction to quadruple zeta. A member may never have been made. The check that follows covers only the members that are marked as within it. On 36 measured main-group bond enthalpies (nearly all to H, halogens or alkyls, and none of them to Ga or In), ωB97M-V is off by a mean of 10 kJ/mol (3.1%), and passes the marks that were set beforehand."], "members": [{"member": "BCl2(StBu)", "ωB97M-V": 433.7, "PBE0-D3(BJ)": 420.2, "r²SCAN-D4": 407.1, "ωB97M(2)": 432.4, "CCSD(T)": 424.3}, {"member": "AlCl2(StBu)", "ωB97M-V": 377.9, "PBE0-D3(BJ)": 361.1, "r²SCAN-D4": 356.9, "ωB97M(2)": 373.1, "CCSD(T)": 372.4}, {"member": "GaCl2(StBu)", "ωB97M-V": 322.1, "PBE0-D3(BJ)": 317.8, "r²SCAN-D4": 313.0, "ωB97M(2)": 329.6, "CCSD(T)": 330.9}, {"member": "InCl2(StBu)", "ωB97M-V": 284.2, "PBE0-D3(BJ)": 275.3, "r²SCAN-D4": 269.0, "ωB97M(2)": 287.0, "CCSD(T)": 283.9}], "agreement": {"margin": 4.0, "all methods": {"on_each_member's_sign": {"agree": 4, "disagree": 0}, "on_each_pair's_order": {"agree": 6, "disagree": 0}}, "PBE0-D3(BJ) against ωB97M-V": {"on_each_member's_sign": {"agree": 4, "disagree": 0}, "on_each_pair's_order": {"agree": 6, "disagree": 0}, "mean_difference": -10.9, "mean_absolute_difference_as_percent_of_the_mean_size": 3.1, "mean_absolute_difference_in_changes_between_members_as_percent_of_their_mean_size": 8.3}, "r²SCAN-D4 against ωB97M-V": {"on_each_member's_sign": {"agree": 4, "disagree": 0}, "on_each_pair's_order": {"agree": 6, "disagree": 0}, "mean_difference": -18.0, "mean_absolute_difference_as_percent_of_the_mean_size": 5.1, "mean_absolute_difference_in_changes_between_members_as_percent_of_their_mean_size": 11.6}, "ωB97M(2) against ωB97M-V": {"on_each_member's_sign": {"agree": 4, "disagree": 0}, "on_each_pair's_order": {"agree": 6, "disagree": 0}, "mean_difference": 1.05, "mean_absolute_difference_as_percent_of_the_mean_size": 1.2, "mean_absolute_difference_in_changes_between_members_as_percent_of_their_mean_size": 8.1}, "CCSD(T) against ωB97M-V": {"on_each_member's_sign": {"agree": 4, "disagree": 0}, "on_each_pair's_order": {"agree": 6, "disagree": 0}, "mean_difference": -1.6, "mean_absolute_difference_as_percent_of_the_mean_size": 1.7, "mean_absolute_difference_in_changes_between_members_as_percent_of_their_mean_size": 11.9}}}, {"quantity": "the length of the bond that breaks, in Å", "methods_and_checks": ["Relaxed in PBE0-D3(BJ), in the DFT code. On 33 measured gas-phase bond lengths, PBE0-D3(BJ) is off by a mean of 0.009 Å (0.5%), and passes the marks that were set beforehand."], "members": [{"member": "BCl2(StBu)", "PBE0-D3(BJ)": 1.774}, {"member": "AlCl2(StBu)", "PBE0-D3(BJ)": 2.148}, {"member": "GaCl2(StBu)", "PBE0-D3(BJ)": 2.155}, {"member": "InCl2(StBu)", "PBE0-D3(BJ)": 2.347}]}]}